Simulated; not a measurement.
{"formula": "Li2Pb3ThTe6", "space_group": "C2/m", "property": "orbital make-up of the electronic states", "method": {"name": "r²SCAN+rVV10, with Löwdin's projections of the states", "program": "our DFT code", "known_error": "In our tests on 61 crystals, our DFT code and VASP agreed within 0.05 eV on a centre and 1 point on a share nine times in ten, but another choice of orbitals often changes a share by 10 to 60% of itself, and typically moves a centre by 0.1 eV, or by 0.3 for an early metal's d and 0.7 for a metal's p."}, "notes": ["Our DFT code projects the states on free atoms' orbitals, made orthogonal by Löwdin's method, and our own script averages over energy, so counts and shares are approximate.", "A shell's centre is the mean energy of the middle 80% of its filled states, over all its element's atoms, and its marks are the means around their 10% and 90% points. Its count includes its share of the bonds, so a formally empty shell has one too.", "The shares of the highest filled and the lowest empty state are means over any states that are degenerate with them. Those within 0.3 eV can differ, since a flatter band nearby can outweigh that state.", "In reality the 5f states of Th are much changed by spin–orbit coupling and by correlation, which are left out, so their figures are only a rough guide.", "The rest of the states lies in shells that aren't named, such as most elements' outer s, or in no orbital, as between the atoms. Most metals' empty p shells aren't projected on, so their neighbours' counts and shares take in part of that weight.", "The d shell of Th is wide enough to take in part of the neighbours' states, so its weight in the filled states can be too high.", "The f shell of Th is empty in the free atom, so its count is mixed in from other states, and its weight in the filled states depends much on the projection.", "r²SCAN puts the empty f levels of Th too low, so their share of the lowest empty states can be too high.", "These states are calculated without spin–orbit coupling, which would split Pb 6p, Te 5p, Th 5f and Th 6d.", "The remaining notes are on the crystal's structure and ground state.", "Without spin–orbit coupling, the gap in r²SCAN+rVV10 of a compound of Pb, Bi or Po can be far wider than the real one, as it is in PbTe and Bi₂Te₃.", "With spin–orbit coupling a gap in r²SCAN+rVV10 is usually too narrow, so it needn't be nearer the real one than the gap without."], "values": {"filled_shells": {"Pb 6s": {"electrons_per_atom": 2.0, "centre_eV": -7.56, "lower_mark_eV": -10.2, "upper_mark_eV": -1.8}, "Pb 6p": {"electrons_per_atom": 1.7, "centre_eV": null, "lower_mark_eV": null, "upper_mark_eV": -1.5}, "Th 6d": {"electrons_per_atom": 2.4, "centre_eV": null, "lower_mark_eV": null, "upper_mark_eV": -1.1}, "Th 5f": {"electrons_per_atom": 0.6, "centre_eV": -1.36, "lower_mark_eV": -3.9, "upper_mark_eV": -0.6}, "Te 5s": {"electrons_per_atom": 1.7, "centre_eV": -10.66, "lower_mark_eV": -11.4, "upper_mark_eV": -8.4}, "Te 5p": {"electrons_per_atom": 4.6, "centre_eV": -2.06, "lower_mark_eV": -4.0, "upper_mark_eV": -0.8}}, "shares_within_0.3_eV_of_the_valence_band_top_percent": {"Te 5p": 70, "Pb 6s": 15, "Th 5f": 8, "Th 6d": 2, "Pb 6p": 2, "Te 5s": 1, "the rest": 1}, "shares_within_0.3_eV_of_the_conduction_band_bottom_percent": {"Pb 6p": 32, "Th 5f": 27, "Th 6d": 17, "Te 5p": 7, "Te 5s": 3, "the rest": 13}, "shares_of_the_highest_filled_state_percent": {"Te 5p": 70, "Pb 6s": 17, "Th 5f": 10, "Te 5s": 1, "the rest": 1}, "shares_of_the_lowest_empty_state_percent": {"Pb 6p": 30, "Th 6d": 26, "Th 5f": 16, "Te 5p": 9, "Te 5s": 5, "the rest": 14}}, "structure": {"cell": {"a": 7.713, "b": 13.371, "c": 7.88, "beta": 108.95}, "sites": [["Li", "4g", 0, 0.1728, 0], ["Pb", "2c", 0, 0, 0.5], ["Pb", "4h", 0, 0.338, 0.5], ["Th", "2b", 0, 0.5, 0], ["Te", "4i", 0.2435, 0, 0.2365], ["Te", "8j", 0.2459, 0.3332, 0.2337]], "relaxed_in": "r²SCAN+rVV10", "starting_structure": "a calculated one from the Alexandria database"}, "ground_state": {"method": "r²SCAN+rVV10", "program": "our DFT code", "energy_above_hull_meV_per_atom": 22, "magnetic_order": "none"}, "notes_on_the_results": {"notes": ["Part of Pb 6p lies far down, among the s bands, which pull its lower mark down to −10.3 eV, and can pull its centre too, which comes out at −3.57 eV, so neither is given as a value.", "Part of Th 6d lies far down, among the s bands, which pull its lower mark down to −10.1 eV, and can pull its centre too, which comes out at −3.15 eV, so neither is given as a value.", "Energies are from the valence-band top, and states are counted down to −12 eV, or −17 for Pb 6s, Pb 6p, Th 6d, Te 5s and Te 5p. A shell may have gaps between its marks, so its centre is a mean and needn't be a level. Weight in a distant band can pull a mark far out, and the centre too."]}, "run_times": {"this_property": ["Our DFT code, r²SCAN+rVV10 single point with density of states (12 atoms, 4×4×4 k-mesh, 648-point k-mesh for the density of states): 87 s on 16 vCPUs (Intel Xeon)."]}}